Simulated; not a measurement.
{"formula": "Bi5O7I", "space_group": "Ibca", "property": "refractive index and optical absorption", "method": {"name": "r²SCAN+rVV10 by independent particles, moved to HSE06's gap, without excitons, local fields, phonons or spin–orbit coupling", "program": "dft", "known_error": "In our tests on 54 crystals with direct gaps over 1.2 eV, it missed the refractive index measured below the gap by 3% on average, while Abbe numbers were about a quarter too high, and absorption near the edge was often only half the measured."}, "notes": ["If p, d or f levels of Bi and I form a band edge, spin–orbit coupling mixes them, which can brighten a weak or forbidden transition, though not one that parity forbids.", "The onsets share the error of HSE06's gap. In our tests on 56 compounds of Tl, Pb or Bi, HSE06 without spin–orbit coupling missed the measured gap by 0.5 eV on average, and was usually too wide.", "Coordinates of k are in the reciprocal axes of the conventional cell.", "The remaining notes are on the crystal's structure and ground state.", "Without spin–orbit coupling, a wide gap in r²SCAN+rVV10 of an oxide of Bi is typically within about 10% of the measured edge of absorption.", "With spin–orbit coupling a gap in r²SCAN+rVV10 is usually too narrow, so it needn't be nearer the real one than the gap without."], "caution": "Some of these results are doubtful; see the notes after them.", "values": {"refractive_index_at_long_wavelengths": 2.34, "electronic_permittivity": 5.46, "refractive_index_at_589_nm": 2.44, "refractive_index_at_589_nm_by_polarisation": {"along a": 2.45, "along b": 2.47, "along c": 2.41}, "birefringence_at_long_wavelengths": 0.043, "birefringence_at_589_nm": 0.056, "abbe_number": 17, "onset_of_direct_absorption_at_1_per_μm_eV": 3.92, "onset_above_band_gap_eV": 0.21, "onset_of_direct_absorption_at_10_per_μm_eV": 4.15, "direct_absorption_at_589_nm_per_μm": 0, "efficiency_of_an_ideal_solar_cell_0.5_μm_thick_by_direct_absorption_percent": 0.1}, "structure": {"cell": {"a": 5.338, "b": 16.272, "c": 22.918}, "sites": [["Bi", "8e", 0, 0.25, 0.2001], ["Bi", "16f", 0.0285, 0.0737, 0.3112], ["Bi", "16f", 0.032, 0.081, 0.56], ["O", "8c", 0.2387, 0, 0.25], ["O", "16f", 0.0687, 0.064, 0.6511], ["O", "16f", 0.0891, 0.0426, 0.4484], ["O", "16f", 0.2238, 0.1702, 0.2548], ["I", "8e", 0, 0.25, 0.4131]], "relaxed_in": "r²SCAN+rVV10", "starting_structure": "a measured one from the Crystallography Open Database"}, "ground_state": {"method": "r²SCAN+rVV10", "program": "dft", "energy_above_hull_meV_per_atom": 0, "magnetic_order": "none"}, "notes_on_the_results": {"notes": ["Every transition is moved up by 0.56 eV, which makes the least direct gap 3.80 eV, as in HSE06. The band gap in HSE06 is 3.70 eV, and without phonons nothing is absorbed between the two.", "The transition across r²SCAN+rVV10's least direct gap, at a point near k = (0.39, 0, 0), is weak: its Kane energy 2|p|²/m is 0.13 eV, as a mean over polarisations (0.39 along a, 0.00 along b and 0.00 along c). The first transition at that point whose mean Kane energy is 1 eV or more lies 0.51 eV higher.", "The polarisations' onsets lie close together: their spread, from where one reaches 1 per μm to where all do, is 0.06 eV.", "Up to 11 eV, the mean ε₂, smoothed by 0.1 eV, has a peak of 8.1 at 6.1 eV.", "Spin–orbit coupling, which is left out, narrows the least direct gap by 0.62 eV, and may move the onsets by as much. A solar cell's efficiency could be far from this one.", "The remaining notes are on the crystal's structure and ground state.", "The ground state's band edges weren't searched for again with spin–orbit coupling, so its gap with that may be too wide."]}, "run_times": {"this_property": ["HSE06 single point with band energies (52 atoms, 3 k-points, bands at 8 k-points): 64 s on 32 vCPUs (Intel Xeon).", "r²SCAN+rVV10 single point with independent-particle optics (52 atoms, 24 k-points, 12-point k-mesh for the optics, 460 bands, k·p interpolation between the k-points): 4.7 min on 16 vCPUs (Intel Xeon).", "r²SCAN+rVV10 single point with independent-particle optics (52 atoms, 24 k-points, 1 k-point for the optics, 91 empty bands): 54 s on 16 vCPUs (AMD EPYC).", "Together these used 2.1 vCPU-hours."]}}